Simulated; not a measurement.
{"material": "amorphous Ba₀.₉Mg₀.₁O₁ on GaN", "family": "amorphous insulators on GaN and silicon carbide", "design": {"channel": "GaN", "host": "Ba", "guest": "Mg", "share": 0.1, "nitrogen": 0}, "what": "one periodic stack of amorphous Ba₀.₉Mg₀.₁O₁ and GaN(0001), with two interfaces", "formula": "Ba44Ga120Mg5H18N120O58", "method": "Quenched from the melt with the learned potential PET-MAD, and partly relaxed in r²SCAN with the channel's inner planes held. The barriers use this stack's line-up, HSE06 edges for the channel, and dielectric-dependent PBE0 edges for the vibrating glass. The channel is two mirrored halves, whose backs are capped with hydrogen and face each other across a gap.", "check_against_measurements": {"summary": "Barriers for holes were compared with 18 photoemission values from three groups, mostly of simple oxides on GaN. A change of insulator within one group's values was 0.63 eV off, against 1.03 eV for predicting no change, but among the metal oxides alone it was hardly better than predicting no change. Barriers for electrons failed the same check (1.6 eV off, no better than no change), and oxynitrides, the interface's own dipole and the other properties are unchecked.", "properties": {"barrier for holes": {"bar": "missed, with an error in a change of 0.63 eV, where 0.5 was allowed and predicting no change gives 1.03", "least_change_taken_as_resolved": "0.65 eV"}}, "failed": {"barrier for electrons": "an error in a change of 1.63 eV, against a bar of 0.50 and 1.60 for predicting no change"}}, "caveats": ["The hybrid's gaps of these glasses can miss those of real films by about 2 eV either way. Silica's is 9.9 eV against a measured 8.9 (Afanas'ev and Stesmans, 2000), and MgO's barriers on GaN are 2.3 eV for holes and 0.1 for electrons, against a measured 1.2 and 2.8 (Supardan and colleagues, 2019)."], "caution": "Some of these results are doubtful; see the notes after them.", "quench_ps": 13.8, "barriers_ev": {"electrons": 0.787, "holes": -0.135}, "r2scan_gap_at_one_k_point_ev": 1.513, "largest_force_left_ev_angstrom": 0.157, "structure_from_learned_potential": {"lattice_angstrom": [[9.567, 5.524, 0.0], [-9.567, 5.524, 0.0], [0.0, 0.0, 54.214]], "sites_fractional": [["Ga", 0.0007, 0.5042, 0.5095], ["Ga", 0.1644, 0.8403, 0.5208], ["Ga", 0.0055, 0.0177, 0.5192], ["Ga", 0.171, 0.3326, 0.5089], ["Ga", 0.3207, 0.6553, 0.5196], ["Ga", 0.3482, 0.1751, 0.5197], ["Ga", 0.504, 0.5051, 0.5205], ["Ga", 0.6743, 0.8354, 0.5196], ["Ga", 0.5004, 0.9933, 0.521], ["Ga", 0.6843, 0.335, 0.5181], ["Ga", 0.8347, 0.6682, 0.5192], ["Ga", 0.8307, 0.1649, 0.5107], ["N", 0.1666, 0.6739, 0.5055], ["N", 0.3368, 0.0011, 0.5077], ["N", 0.1782, 0.1694, 0.5047], ["N", 0.3364, 0.5009, 0.505], ["N", 0.4963, 0.8241, 0.5081], ["N", 0.5151, 0.3413, 0.5073], ["N", 0.669, 0.6679, 0.5064], ["N", 0.8356, 0.0022, 0.5046], ["N", 0.6624, 0.1605, 0.505], ["N", 0.8362, 0.5052, 0.5038], ["N", 0.9999, 0.8432, 0.5076], ["N", 0.0013, 0.3342, 0.5051], ["Ga", 0.1703, 0.6716, 0.4692], ["Ga", 0.334, 0.0001, 0.4711], ["Ga", 0.1681, 0.163, 0.4687], ["Ga", 0.338, 0.504, 0.4689], ["Ga", 0.5004, 0.8329, 0.4713], ["Ga", 0.5015, 0.3349, 0.4709], ["Ga", 0.6669, 0.6666, 0.4706], ["Ga", 0.8332, 0.9969, 0.4688], ["Ga", 0.6626, 0.1653, 0.4689], ["Ga", 0.8304, 0.501, 0.4683], ["Ga", 1.0, 0.834, 0.471], ["Ga", 0.9996, 0.3331, 0.4669], ["N", 0.0, 0.5, 0.4578], ["N", 0.1667, 0.8333, 0.4578], ["N", 0.0, 0.0, 0.4578], ["N", 0.1667, 0.3333, 0.4578], ["N", 0.3333, 0.6667, 0.4578], ["N", 0.3333, 0.1667, 0.4578], ["N", 0.5, 0.5, 0.4578], ["N", 0.6667, 0.8333, 0.4578], ["N", 0.5, 0.0, 0.4578], ["N", 0.6667, 0.3333, 0.4578], ["N", 0.8333, 0.6667, 0.4578], ["N", 0.8333, 0.1667, 0.4578], ["Ga", 0.0, 0.5, 0.4217], ["Ga", 0.1667, 0.8333, 0.4217], ["Ga", 0.0, 0.0, 0.4217], ["Ga", 0.1667, 0.3333, 0.4217], ["Ga", 0.3333, 0.6667, 0.4217], ["Ga", 0.3333, 0.1667, 0.4217], ["Ga", 0.5, 0.5, 0.4217], ["Ga", 0.6667, 0.8333, 0.4217], ["Ga", 0.5, 0.0, 0.4217], ["Ga", 0.6667, 0.3333, 0.4217], ["Ga", 0.8333, 0.6667, 0.4217], ["Ga", 0.8333, 0.1667, 0.4217], ["N", 0.1667, 0.6667, 0.4099], ["N", 0.3333, 1.0, 0.4099], ["N", 0.1667, 0.1667, 0.4099], ["N", 0.3333, 0.5, 0.4099], ["N", 0.5, 0.8333, 0.4099], ["N", 0.5, 0.3333, 0.4099], ["N", 0.6667, 0.6667, 0.4099], ["N", 0.8333, 1.0, 0.4099], ["N", 0.6667, 0.1667, 0.4099], ["N", 0.8333, 0.5, 0.4099], ["N", 0.0, 0.8333, 0.4099], ["N", 1.0, 0.3333, 0.4099], ["Ga", 0.1667, 0.6667, 0.3738], ["Ga", 0.3333, 1.0, 0.3738], ["Ga", 0.1667, 0.1667, 0.3738], ["Ga", 0.3333, 0.5, 0.3738], ["Ga", 0.5, 0.8333, 0.3738], ["Ga", 0.5, 0.3333, 0.3738], ["Ga", 0.6667, 0.6667, 0.3738], ["Ga", 0.8333, 1.0, 0.3738], ["Ga", 0.6667, 0.1667, 0.3738], ["Ga", 0.8333, 0.5, 0.3738], ["Ga", 0.0, 0.8333, 0.3738], ["Ga", 1.0, 0.3333, 0.3738], ["N", 0.0, 0.5, 0.362], ["N", 0.1667, 0.8333, 0.362], ["N", 0.0, 0.0, 0.362], ["N", 0.1667, 0.3333, 0.362], ["N", 0.3333, 0.6667, 0.362], ["N", 0.3333, 0.1667, 0.362], ["N", 0.5, 0.5, 0.362], ["N", 0.6667, 0.8333, 0.362], ["N", 0.5, 0.0, 0.362], ["N", 0.6667, 0.3333, 0.362], ["N", 0.8333, 0.6667, 0.362], ["N", 0.8333, 0.1667, 0.362], ["Ga", 0.0, 0.5, 0.3259], ["Ga", 0.1667, 0.8333, 0.3259], ["Ga", 0.0, 0.0, 0.3259], ["Ga", 0.1667, 0.3333, 0.3259], ["Ga", 0.3333, 0.6667, 0.3259], ["Ga", 0.3333, 0.1667, 0.3259], ["Ga", 0.5, 0.5, 0.3259], ["Ga", 0.6667, 0.8333, 0.3259], ["Ga", 0.5, 0.0, 0.3259], ["Ga", 0.6667, 0.3333, 0.3259], ["Ga", 0.8333, 0.6667, 0.3259], ["Ga", 0.8333, 0.1667, 0.3259], ["N", 0.1667, 0.6667, 0.3141], ["N", 0.3333, 1.0, 0.3141], ["N", 0.1667, 0.1667, 0.3141], ["N", 0.3333, 0.5, 0.3141], ["N", 0.5, 0.8333, 0.3141], ["N", 0.5, 0.3333, 0.3141], ["N", 0.6667, 0.6667, 0.3141], ["N", 0.8333, 1.0, 0.3141], ["N", 0.6667, 0.1667, 0.3141], ["N", 0.8333, 0.5, 0.3141], ["N", 0.0, 0.8333, 0.3141], ["N", 1.0, 0.3333, 0.3141], ["H", 0.3333, 1.0, 0.2953], ["H", 0.1667, 0.1667, 0.2953], ["H", 0.3333, 0.5, 0.2953], ["H", 0.5, 0.8333, 0.2953], ["H", 0.6667, 0.6667, 0.2953], ["H", 0.6667, 0.1667, 0.2953], ["H", 0.8333, 0.5, 0.2953], ["H", 0.0, 0.8333, 0.2953], ["H", 1.0, 0.3333, 0.2953], ["Ga", 0.0029, 0.5029, 0.9986], ["Ga", 0.1735, 0.8363, 0.9958], ["Ga", 0.0017, 0.0039, 0.9967], ["Ga", 0.1647, 0.3315, 0.9989], ["Ga", 0.3386, 0.6689, 0.0004], ["Ga", 0.3338, 0.1713, 0.9993], ["Ga", 0.4946, 0.4965, 0.0094], ["Ga", 0.6644, 0.8275, 0.9957], ["Ga", 0.5062, 0.002, 0.9973], ["Ga", 0.6675, 0.3378, 0.9988], ["Ga", 0.8371, 0.6688, 0.0064], ["Ga", 0.8338, 0.1642, 0.008], ["N", 0.1693, 0.6695, 0.011], ["N", 0.3384, 0.0037, 0.0101], ["N", 0.1645, 0.1662, 0.0117], ["N", 0.3281, 0.4962, 0.0134], ["N", 0.5069, 0.8364, 0.0111], ["N", 0.5026, 0.3329, 0.0132], ["N", 0.6665, 0.6653, 0.0123], ["N", 0.8304, 0.9936, 0.0109], ["N", 0.6684, 0.1713, 0.0118], ["N", 0.8361, 0.5011, 0.012], ["N", 0.0039, 0.8377, 0.0103], ["N", 0.0003, 0.3347, 0.0124], ["Ga", 0.1671, 0.6682, 0.047], ["Ga", 0.3339, 0.9998, 0.0465], ["Ga", 0.1665, 0.1668, 0.0473], ["Ga", 0.3294, 0.4996, 0.0493], ["Ga", 0.5014, 0.8346, 0.047], ["Ga", 0.4998, 0.3299, 0.0491], ["Ga", 0.6677, 0.6692, 0.0494], ["Ga", 0.8333, 0.9962, 0.0479], ["Ga", 0.6639, 0.1663, 0.0483], ["Ga", 0.8339, 0.498, 0.0484], ["Ga", 0.0045, 0.8372, 0.0475], ["Ga", 0.0025, 0.336, 0.0486], ["N", 0.0, 0.5, 0.0597], ["N", 0.1667, 0.8333, 0.0597], ["N", 0.0, 0.0, 0.0597], ["N", 0.1667, 0.3333, 0.0597], ["N", 0.3333, 0.6667, 0.0597], ["N", 0.3333, 0.1667, 0.0597], ["N", 0.5, 0.5, 0.0597], ["N", 0.6667, 0.8333, 0.0597], ["N", 0.5, 0.0, 0.0597], ["N", 0.6667, 0.3333, 0.0597], ["N", 0.8333, 0.6667, 0.0597], ["N", 0.8333, 0.1667, 0.0597], ["Ga", 0.0, 0.5, 0.0958], ["Ga", 0.1667, 0.8333, 0.0958], ["Ga", 0.0, 0.0, 0.0958], ["Ga", 0.1667, 0.3333, 0.0958], ["Ga", 0.3333, 0.6667, 0.0958], ["Ga", 0.3333, 0.1667, 0.0958], ["Ga", 0.5, 0.5, 0.0958], ["Ga", 0.6667, 0.8333, 0.0958], ["Ga", 0.5, 0.0, 0.0958], ["Ga", 0.6667, 0.3333, 0.0958], ["Ga", 0.8333, 0.6667, 0.0958], ["Ga", 0.8333, 0.1667, 0.0958], ["N", 0.1667, 0.6667, 0.1076], ["N", 0.3333, 1.0, 0.1076], ["N", 0.1667, 0.1667, 0.1076], ["N", 0.3333, 0.5, 0.1076], ["N", 0.5, 0.8333, 0.1076], ["N", 0.5, 0.3333, 0.1076], ["N", 0.6667, 0.6667, 0.1076], ["N", 0.8333, 1.0, 0.1076], ["N", 0.6667, 0.1667, 0.1076], ["N", 0.8333, 0.5, 0.1076], ["N", 0.0, 0.8333, 0.1076], ["N", 1.0, 0.3333, 0.1076], ["Ga", 0.1667, 0.6667, 0.1437], ["Ga", 0.3333, 1.0, 0.1437], ["Ga", 0.1667, 0.1667, 0.1437], ["Ga", 0.3333, 0.5, 0.1437], ["Ga", 0.5, 0.8333, 0.1437], ["Ga", 0.5, 0.3333, 0.1437], ["Ga", 0.6667, 0.6667, 0.1437], ["Ga", 0.8333, 1.0, 0.1437], ["Ga", 0.6667, 0.1667, 0.1437], ["Ga", 0.8333, 0.5, 0.1437], ["Ga", 0.0, 0.8333, 0.1437], ["Ga", 1.0, 0.3333, 0.1437], ["N", 0.0, 0.5, 0.1555], ["N", 0.1667, 0.8333, 0.1555], ["N", 0.0, 0.0, 0.1555], ["N", 0.1667, 0.3333, 0.1555], ["N", 0.3333, 0.6667, 0.1555], ["N", 0.3333, 0.1667, 0.1555], ["N", 0.5, 0.5, 0.1555], ["N", 0.6667, 0.8333, 0.1555], ["N", 0.5, 0.0, 0.1555], ["N", 0.6667, 0.3333, 0.1555], ["N", 0.8333, 0.6667, 0.1555], ["N", 0.8333, 0.1667, 0.1555], ["Ga", 0.0, 0.5, 0.1916], ["Ga", 0.1667, 0.8333, 0.1916], ["Ga", 0.0, 0.0, 0.1916], ["Ga", 0.1667, 0.3333, 0.1916], ["Ga", 0.3333, 0.6667, 0.1916], ["Ga", 0.3333, 0.1667, 0.1916], ["Ga", 0.5, 0.5, 0.1916], ["Ga", 0.6667, 0.8333, 0.1916], ["Ga", 0.5, 0.0, 0.1916], ["Ga", 0.6667, 0.3333, 0.1916], ["Ga", 0.8333, 0.6667, 0.1916], ["Ga", 0.8333, 0.1667, 0.1916], ["N", 0.1667, 0.6667, 0.2034], ["N", 0.3333, 1.0, 0.2034], ["N", 0.1667, 0.1667, 0.2034], ["N", 0.3333, 0.5, 0.2034], ["N", 0.5, 0.8333, 0.2034], ["N", 0.5, 0.3333, 0.2034], ["N", 0.6667, 0.6667, 0.2034], ["N", 0.8333, 1.0, 0.2034], ["N", 0.6667, 0.1667, 0.2034], ["N", 0.8333, 0.5, 0.2034], ["N", 0.0, 0.8333, 0.2034], ["N", 1.0, 0.3333, 0.2034], ["H", 0.3333, 1.0, 0.2222], ["H", 0.1667, 0.1667, 0.2222], ["H", 0.3333, 0.5, 0.2222], ["H", 0.5, 0.8333, 0.2222], ["H", 0.6667, 0.6667, 0.2222], ["H", 0.6667, 0.1667, 0.2222], ["H", 0.8333, 0.5, 0.2222], ["H", 0.0, 0.8333, 0.2222], ["H", 1.0, 0.3333, 0.2222], ["O", 0.5165, 0.2644, 0.723], ["Ba", 0.9416, 0.1853, 0.7569], ["Ba", 0.8916, 0.4747, 0.6348], ["Ba", 0.173, 0.2933, 0.6352], ["O", 0.2739, 0.1737, 0.6738], ["Ba", 0.8639, 0.5118, 0.7942], ["O", 0.6694, 0.3568, 0.9658], ["Ba", 0.3581, 0.353, 0.7559], ["O", 0.949, 0.7258, 0.7667], ["O", 0.4715, 0.5968, 0.7326], ["Ba", 0.9249, 0.285, 0.8349], ["O", 0.9822, 0.529, 0.7041], ["O", 0.729, 0.1164, 0.7292], ["O", 0.5237, 0.9938, 0.5543], ["Ba", 0.6441, 0.9347, 0.7987], ["O", 0.7695, 0.8675, 0.6726], ["O", 0.7199, 0.8597, 0.5521], ["O", 0.3651, 0.2035, 0.5529], ["Ba", 0.0331, 0.5692, 0.5712], ["Ba", 0.5585, 0.1392, 0.7584], ["O", 0.0462, 0.8324, 0.8929], ["O", 0.002, 0.4906, 0.9654], ["O", 0.7961, 0.4553, 0.8425], ["Mg", 0.902, 0.8679, 0.7674], ["Ba", 0.6407, 0.8646, 0.7129], ["O", 0.1772, 0.3464, 0.7911], ["Ba", 0.8, 0.2453, 0.9477], ["Ba", 0.7441, 0.0486, 0.6442], ["O", 0.858, 0.3055, 0.9022], ["O", 0.1325, 0.6949, 0.6508], ["Mg", 0.1719, 0.192, 0.9509], ["O", 0.3447, 0.2223, 0.9672], ["Ba", 0.5534, 0.2059, 0.8265], ["O", 0.6741, 0.265, 0.6068], ["Mg", 0.1202, 0.7017, 0.6871], ["O", 0.036, 0.3616, 0.5973], ["Ba", 0.9242, 0.8609, 0.5754], ["Ba", 0.4851, 0.2105, 0.6395], ["O", 0.7427, 0.5859, 0.9195], ["O", 0.6969, 0.0874, 0.8533], ["Ba", 0.3394, 0.0198, 0.5797], ["Ba", 0.6374, 0.4302, 0.5741], ["O", 0.1496, 0.8313, 0.5545], ["Ba", 0.3541, 0.0243, 0.6989], ["Ba", 0.2902, 0.5702, 0.818], ["O", 0.0056, 0.0258, 0.9638], ["O", 0.3697, 0.5154, 0.6572], ["Ba", 0.2143, 0.3153, 0.5696], ["Ba", 0.5617, 0.4955, 0.9496], ["Ba", 0.0236, 0.0621, 0.6962], ["Ba", 0.385, 0.7515, 0.6518], ["Ba", 0.49, 0.8117, 0.9357], ["Ba", 0.1249, 0.3712, 0.8949], ["Ba", 0.1979, 0.0626, 0.8775], ["Ba", 0.6999, 0.3968, 0.8883], ["Ba", 0.2944, 0.6587, 0.7432], ["O", 0.2154, 0.5943, 0.9204], ["Ba", 0.436, 0.8782, 0.8653], ["O", 0.7143, 0.947, 0.9017], ["Ba", 0.6651, 0.6642, 0.6422], ["O", 0.3932, 0.1829, 0.7905], ["O", 0.7719, 0.3388, 0.5476], ["O", 0.9045, 0.9855, 0.7929], ["Ba", 0.3697, 0.0638, 0.9377], ["O", 0.8776, 0.6815, 0.615], ["O", 0.2078, 0.097, 0.6121], ["O", 0.2185, 0.1957, 0.9165], ["O", 0.7449, 0.2244, 0.7948], ["Ba", 0.746, 0.2887, 0.6965], ["O", 0.2485, 0.5902, 0.5505], ["Ba", 0.0446, 0.6594, 0.8554], ["O", 0.9732, 0.2421, 0.6659], ["O", 0.8361, 0.6347, 0.552], ["Mg", 0.1849, 0.5184, 0.9534], ["O", 0.6743, 0.7834, 0.9638], ["O", 0.42, 0.8659, 0.7718], ["O", 0.4813, 0.515, 0.5537], ["O", 0.1797, 0.8443, 0.9626], ["O", 0.0773, 0.8502, 0.6938], ["O", 0.5343, 0.1125, 0.8989], ["O", 0.5946, 0.8249, 0.6178], ["Ba", 0.2268, 0.8784, 0.7935], ["Mg", 0.7117, 0.1166, 0.8902], ["Ba", 0.4967, 0.7478, 0.574], ["Ba", 0.0705, 0.8826, 0.6427], ["O", 0.1494, 0.2857, 0.7275], ["O", 0.3079, 0.7514, 0.7001], ["O", 0.8688, 0.9157, 0.7356], ["O", 0.3597, 0.6441, 0.9685], ["Ba", 0.1517, 0.4369, 0.6927], ["Ba", 0.1463, 0.1389, 0.8123], ["Ba", 0.7753, 0.1604, 0.5765], ["O", 0.1495, 0.3385, 0.9655], ["O", 0.0287, 0.1281, 0.8538], ["O", 0.0209, 0.0992, 0.5494], ["O", 0.662, 0.4288, 0.6632], ["Ba", 0.8654, 0.8709, 0.9273], ["O", 0.3101, 0.9644, 0.8394], ["Ba", 0.0277, 0.6664, 0.9294], ["O", 0.1004, 0.633, 0.8097], ["Ba", 0.7844, 0.9067, 0.8588], ["Ba", 0.4616, 0.4139, 0.6924], ["Ba", 0.876, 0.6841, 0.7199], ["O", 0.5434, 0.0542, 0.666], ["O", 0.5362, 0.7827, 0.834], ["O", 0.5465, 0.019, 0.9645], ["O", 0.1523, 0.5092, 0.8566]]}, "structure_after_r2scan": {"lattice_angstrom": [[9.567, 5.524, 0.0], [-9.567, 5.524, 0.0], [0.0, 0.0, 54.214]], "sites_fractional": [["Ga", 0.9947, 0.4961, 0.5119], ["Ga", 0.1598, 0.8345, 0.521], ["Ga", 0.0001, 0.0143, 0.5194], ["Ga", 0.1714, 0.3331, 0.5102], ["Ga", 0.3185, 0.6549, 0.5192], ["Ga", 0.3457, 0.1695, 0.5195], ["Ga", 0.5023, 0.5052, 0.5207], ["Ga", 0.6737, 0.8375, 0.5198], ["Ga", 0.498, 0.9923, 0.5203], ["Ga", 0.6841, 0.3292, 0.5152], ["Ga", 0.8305, 0.6609, 0.519], ["Ga", 0.8283, 0.179, 0.5166], ["N", 0.1604, 0.6683, 0.5058], ["N", 0.3318, 0.9959, 0.5074], ["N", 0.1765, 0.1683, 0.5054], ["N", 0.3366, 0.5005, 0.505], ["N", 0.4944, 0.8228, 0.5079], ["N", 0.5135, 0.3394, 0.5076], ["N", 0.668, 0.668, 0.5066], ["N", 0.8328, 0.0114, 0.5062], ["N", 0.6561, 0.1546, 0.5036], ["N", 0.8343, 0.5021, 0.5031], ["N", 0.995, 0.8389, 0.5078], ["N", 0.0039, 0.3333, 0.5043], ["Ga", 0.1679, 0.6696, 0.4697], ["Ga", 0.3335, 0.999, 0.4711], ["Ga", 0.168, 0.1638, 0.4693], ["Ga", 0.337, 0.5031, 0.4692], ["Ga", 0.5001, 0.8326, 0.4714], ["Ga", 0.5016, 0.3348, 0.4709], ["Ga", 0.6668, 0.6669, 0.4708], ["Ga", 0.8326, 0.0003, 0.4703], ["Ga", 0.664, 0.1639, 0.4687], ["Ga", 0.8321, 0.5013, 0.4681], ["Ga", 0.9994, 0.8338, 0.4713], ["Ga", 0.9989, 0.3321, 0.4678], ["N", 0.0, 0.5, 0.4578], ["N", 0.1667, 0.8333, 0.4578], ["N", 0.0, 0.0, 0.4578], ["N", 0.1667, 0.3333, 0.4578], ["N", 0.3333, 0.6667, 0.4578], ["N", 0.3333, 0.1667, 0.4578], ["N", 0.5, 0.5, 0.4578], ["N", 0.6667, 0.8333, 0.4578], ["N", 0.5, 0.0, 0.4578], ["N", 0.6667, 0.3333, 0.4578], ["N", 0.8333, 0.6667, 0.4578], ["N", 0.8333, 0.1667, 0.4578], ["Ga", 0.0, 0.5, 0.4217], ["Ga", 0.1667, 0.8333, 0.4217], ["Ga", 0.0, 0.0, 0.4217], ["Ga", 0.1667, 0.3333, 0.4217], ["Ga", 0.3333, 0.6667, 0.4217], ["Ga", 0.3333, 0.1667, 0.4217], ["Ga", 0.5, 0.5, 0.4217], ["Ga", 0.6667, 0.8333, 0.4217], ["Ga", 0.5, 0.0, 0.4217], ["Ga", 0.6667, 0.3333, 0.4217], ["Ga", 0.8333, 0.6667, 0.4217], ["Ga", 0.8333, 0.1667, 0.4217], ["N", 0.1667, 0.6667, 0.4099], ["N", 0.3333, 1.0, 0.4099], ["N", 0.1667, 0.1667, 0.4099], ["N", 0.3333, 0.5, 0.4099], ["N", 0.5, 0.8333, 0.4099], ["N", 0.5, 0.3333, 0.4099], ["N", 0.6667, 0.6667, 0.4099], ["N", 0.8333, 1.0, 0.4099], ["N", 0.6667, 0.1667, 0.4099], ["N", 0.8333, 0.5, 0.4099], ["N", 0.0, 0.8333, 0.4099], ["N", 1.0, 0.3333, 0.4099], ["Ga", 0.1667, 0.6667, 0.3738], ["Ga", 0.3333, 1.0, 0.3738], ["Ga", 0.1667, 0.1667, 0.3738], ["Ga", 0.3333, 0.5, 0.3738], ["Ga", 0.5, 0.8333, 0.3738], ["Ga", 0.5, 0.3333, 0.3738], ["Ga", 0.6667, 0.6667, 0.3738], ["Ga", 0.8333, 1.0, 0.3738], ["Ga", 0.6667, 0.1667, 0.3738], ["Ga", 0.8333, 0.5, 0.3738], ["Ga", 0.0, 0.8333, 0.3738], ["Ga", 1.0, 0.3333, 0.3738], ["N", 0.0, 0.5, 0.362], ["N", 0.1667, 0.8333, 0.362], ["N", 0.0, 0.0, 0.362], ["N", 0.1667, 0.3333, 0.362], ["N", 0.3333, 0.6667, 0.362], ["N", 0.3333, 0.1667, 0.362], ["N", 0.5, 0.5, 0.362], ["N", 0.6667, 0.8333, 0.362], ["N", 0.5, 0.0, 0.362], ["N", 0.6667, 0.3333, 0.362], ["N", 0.8333, 0.6667, 0.362], ["N", 0.8333, 0.1667, 0.362], ["Ga", 0.0, 0.5, 0.3259], ["Ga", 0.1667, 0.8333, 0.3259], ["Ga", 0.0, 0.0, 0.3259], ["Ga", 0.1667, 0.3333, 0.3259], ["Ga", 0.3333, 0.6667, 0.3259], ["Ga", 0.3333, 0.1667, 0.3259], ["Ga", 0.5, 0.5, 0.3259], ["Ga", 0.6667, 0.8333, 0.3259], ["Ga", 0.5, 0.0, 0.3259], ["Ga", 0.6667, 0.3333, 0.3259], ["Ga", 0.8333, 0.6667, 0.3259], ["Ga", 0.8333, 0.1667, 0.3259], ["N", 0.1667, 0.6667, 0.3141], ["N", 0.3333, 1.0, 0.3141], ["N", 0.1667, 0.1667, 0.3141], ["N", 0.3333, 0.5, 0.3141], ["N", 0.5, 0.8333, 0.3141], ["N", 0.5, 0.3333, 0.3141], ["N", 0.6667, 0.6667, 0.3141], ["N", 0.8333, 1.0, 0.3141], ["N", 0.6667, 0.1667, 0.3141], ["N", 0.8333, 0.5, 0.3141], ["N", 0.0, 0.8333, 0.3141], ["N", 1.0, 0.3333, 0.3141], ["H", 0.3333, 1.0, 0.2953], ["H", 0.1667, 0.1667, 0.2953], ["H", 0.3333, 0.5, 0.2953], ["H", 0.5, 0.8333, 0.2953], ["H", 0.6667, 0.6667, 0.2953], ["H", 0.6667, 0.1667, 0.2953], ["H", 0.8333, 0.5, 0.2953], ["H", 0.0, 0.8333, 0.2953], ["H", 1.0, 0.3333, 0.2953], ["Ga", 0.0005, 0.4991, 0.9985], ["Ga", 0.1657, 0.8298, 0.9963], ["Ga", 0.001, 0.0033, 0.9966], ["Ga", 0.1658, 0.3318, 0.9991], ["Ga", 0.3362, 0.6684, 0.9994], ["Ga", 0.3316, 0.1681, 0.9982], ["Ga", 0.4951, 0.4967, 0.0088], ["Ga", 0.6625, 0.827, 0.9957], ["Ga", 0.5006, 0.0001, 0.997], ["Ga", 0.6668, 0.3417, 0.9988], ["Ga", 0.8355, 0.6675, 0.0057], ["Ga", 0.8337, 0.1652, 0.0072], ["N", 0.1667, 0.6659, 0.0112], ["N", 0.3331, 0.9998, 0.01], ["N", 0.1646, 0.1657, 0.0116], ["N", 0.3295, 0.4982, 0.0131], ["N", 0.5045, 0.8359, 0.0109], ["N", 0.499, 0.331, 0.0129], ["N", 0.6661, 0.6654, 0.0124], ["N", 0.8294, 0.994, 0.0107], ["N", 0.6672, 0.1718, 0.011], ["N", 0.8363, 0.5014, 0.0124], ["N", 0.0009, 0.8371, 0.0108], ["N", 0.0009, 0.3333, 0.0126], ["Ga", 0.1667, 0.6675, 0.0469], ["Ga", 0.333, 0.9993, 0.0462], ["Ga", 0.1666, 0.1666, 0.047], ["Ga", 0.3296, 0.4999, 0.0488], ["Ga", 0.5008, 0.8343, 0.0467], ["Ga", 0.4992, 0.3297, 0.0487], ["Ga", 0.6677, 0.6691, 0.0491], ["Ga", 0.8332, 0.9965, 0.0475], ["Ga", 0.6639, 0.1664, 0.0477], ["Ga", 0.8343, 0.4987, 0.0482], ["Ga", 0.0036, 0.8368, 0.0474], ["Ga", 0.0024, 0.3356, 0.0484], ["N", 0.0, 0.5, 0.0597], ["N", 0.1667, 0.8333, 0.0597], ["N", 0.0, 0.0, 0.0597], ["N", 0.1667, 0.3333, 0.0597], ["N", 0.3333, 0.6667, 0.0597], ["N", 0.3333, 0.1667, 0.0597], ["N", 0.5, 0.5, 0.0597], ["N", 0.6667, 0.8333, 0.0597], ["N", 0.5, 0.0, 0.0597], ["N", 0.6667, 0.3333, 0.0597], ["N", 0.8333, 0.6667, 0.0597], ["N", 0.8333, 0.1667, 0.0597], ["Ga", 0.0, 0.5, 0.0958], ["Ga", 0.1667, 0.8333, 0.0958], ["Ga", 0.0, 0.0, 0.0958], ["Ga", 0.1667, 0.3333, 0.0958], ["Ga", 0.3333, 0.6667, 0.0958], ["Ga", 0.3333, 0.1667, 0.0958], ["Ga", 0.5, 0.5, 0.0958], ["Ga", 0.6667, 0.8333, 0.0958], ["Ga", 0.5, 0.0, 0.0958], ["Ga", 0.6667, 0.3333, 0.0958], ["Ga", 0.8333, 0.6667, 0.0958], ["Ga", 0.8333, 0.1667, 0.0958], ["N", 0.1667, 0.6667, 0.1076], ["N", 0.3333, 1.0, 0.1076], ["N", 0.1667, 0.1667, 0.1076], ["N", 0.3333, 0.5, 0.1076], ["N", 0.5, 0.8333, 0.1076], ["N", 0.5, 0.3333, 0.1076], ["N", 0.6667, 0.6667, 0.1076], ["N", 0.8333, 1.0, 0.1076], ["N", 0.6667, 0.1667, 0.1076], ["N", 0.8333, 0.5, 0.1076], ["N", 0.0, 0.8333, 0.1076], ["N", 1.0, 0.3333, 0.1076], ["Ga", 0.1667, 0.6667, 0.1437], ["Ga", 0.3333, 1.0, 0.1437], ["Ga", 0.1667, 0.1667, 0.1437], ["Ga", 0.3333, 0.5, 0.1437], ["Ga", 0.5, 0.8333, 0.1437], ["Ga", 0.5, 0.3333, 0.1437], ["Ga", 0.6667, 0.6667, 0.1437], ["Ga", 0.8333, 1.0, 0.1437], ["Ga", 0.6667, 0.1667, 0.1437], ["Ga", 0.8333, 0.5, 0.1437], ["Ga", 0.0, 0.8333, 0.1437], ["Ga", 1.0, 0.3333, 0.1437], ["N", 0.0, 0.5, 0.1555], ["N", 0.1667, 0.8333, 0.1555], ["N", 0.0, 0.0, 0.1555], ["N", 0.1667, 0.3333, 0.1555], ["N", 0.3333, 0.6667, 0.1555], ["N", 0.3333, 0.1667, 0.1555], ["N", 0.5, 0.5, 0.1555], ["N", 0.6667, 0.8333, 0.1555], ["N", 0.5, 0.0, 0.1555], ["N", 0.6667, 0.3333, 0.1555], ["N", 0.8333, 0.6667, 0.1555], ["N", 0.8333, 0.1667, 0.1555], ["Ga", 0.0, 0.5, 0.1916], ["Ga", 0.1667, 0.8333, 0.1916], ["Ga", 0.0, 0.0, 0.1916], ["Ga", 0.1667, 0.3333, 0.1916], ["Ga", 0.3333, 0.6667, 0.1916], ["Ga", 0.3333, 0.1667, 0.1916], ["Ga", 0.5, 0.5, 0.1916], ["Ga", 0.6667, 0.8333, 0.1916], ["Ga", 0.5, 0.0, 0.1916], ["Ga", 0.6667, 0.3333, 0.1916], ["Ga", 0.8333, 0.6667, 0.1916], ["Ga", 0.8333, 0.1667, 0.1916], ["N", 0.1667, 0.6667, 0.2034], ["N", 0.3333, 1.0, 0.2034], ["N", 0.1667, 0.1667, 0.2034], ["N", 0.3333, 0.5, 0.2034], ["N", 0.5, 0.8333, 0.2034], ["N", 0.5, 0.3333, 0.2034], ["N", 0.6667, 0.6667, 0.2034], ["N", 0.8333, 1.0, 0.2034], ["N", 0.6667, 0.1667, 0.2034], ["N", 0.8333, 0.5, 0.2034], ["N", 0.0, 0.8333, 0.2034], ["N", 1.0, 0.3333, 0.2034], ["H", 0.3333, 1.0, 0.2222], ["H", 0.1667, 0.1667, 0.2222], ["H", 0.3333, 0.5, 0.2222], ["H", 0.5, 0.8333, 0.2222], ["H", 0.6667, 0.6667, 0.2222], ["H", 0.6667, 0.1667, 0.2222], ["H", 0.8333, 0.5, 0.2222], ["H", 0.0, 0.8333, 0.2222], ["H", 1.0, 0.3333, 0.2222], ["O", 0.4723, 0.2817, 0.7231], ["Ba", 0.8897, 0.1923, 0.7576], ["Ba", 0.8512, 0.5128, 0.639], ["Ba", 0.1412, 0.31, 0.636], ["O", 0.2335, 0.1848, 0.6703], ["Ba", 0.8136, 0.5215, 0.7963], ["O", 0.6718, 0.3809, 0.9665], ["Ba", 0.3033, 0.3605, 0.7548], ["O", 0.8999, 0.7328, 0.7676], ["O", 0.41, 0.5995, 0.7312], ["Ba", 0.8664, 0.2756, 0.8355], ["O", 0.9384, 0.5461, 0.7022], ["O", 0.6763, 0.1293, 0.7302], ["O", 0.5265, 0.0001, 0.5535], ["Ba", 0.5917, 0.9402, 0.8009], ["O", 0.7089, 0.8863, 0.6746], ["O", 0.7102, 0.8497, 0.5526], ["O", 0.3702, 0.189, 0.5526], ["Ba", 0.0334, 0.5438, 0.5724], ["Ba", 0.5026, 0.1448, 0.759], ["O", 0.0474, 0.8336, 0.8982], ["O", 0.988, 0.4687, 0.9658], ["O", 0.7428, 0.4427, 0.8451], ["Mg", 0.8521, 0.8754, 0.7682], ["Ba", 0.585, 0.8739, 0.7153], ["O", 0.1243, 0.3596, 0.7896], ["Ba", 0.7594, 0.2341, 0.9468], ["Ba", 0.7029, 0.078, 0.646], ["O", 0.8174, 0.293, 0.9014], ["O", 0.1067, 0.7225, 0.6513], ["Mg", 0.1671, 0.1913, 0.9503], ["O", 0.3385, 0.2071, 0.9658], ["Ba", 0.4996, 0.2143, 0.8258], ["O", 0.6698, 0.2819, 0.6078], ["Mg", 0.0825, 0.7232, 0.6876], ["O", 0.0208, 0.3336, 0.594], ["Ba", 0.9133, 0.8382, 0.5743], ["Ba", 0.4549, 0.238, 0.6383], ["O", 0.7084, 0.567, 0.9169], ["O", 0.6494, 0.0714, 0.8542], ["Ba", 0.3352, 0.0008, 0.5804], ["Ba", 0.6167, 0.3977, 0.571], ["O", 0.1432, 0.8219, 0.5546], ["Ba", 0.3094, 0.0459, 0.699], ["Ba", 0.236, 0.5777, 0.8174], ["O", 0.0043, 0.023, 0.9636], ["O", 0.3268, 0.5335, 0.657], ["Ba", 0.2093, 0.2793, 0.5724], ["Ba", 0.5328, 0.4852, 0.9488], ["Ba", 0.9681, 0.0698, 0.6964], ["Ba", 0.3578, 0.7777, 0.6543], ["Ba", 0.4831, 0.8174, 0.9343], ["Ba", 0.0841, 0.3526, 0.8936], ["Ba", 0.1573, 0.0549, 0.8764], ["Ba", 0.6392, 0.3641, 0.8887], ["Ba", 0.2415, 0.6708, 0.744], ["O", 0.183, 0.5748, 0.9192], ["Ba", 0.3915, 0.8759, 0.8659], ["O", 0.701, 0.938, 0.9022], ["Ba", 0.633, 0.6976, 0.6427], ["O", 0.3339, 0.1864, 0.7907], ["O", 0.814, 0.3146, 0.5408], ["O", 0.8549, 0.9951, 0.7937], ["Ba", 0.309, 0.0194, 0.9352], ["O", 0.8503, 0.7226, 0.6189], ["O", 0.2237, 0.1248, 0.6085], ["O", 0.2039, 0.1954, 0.9154], ["O", 0.6865, 0.23, 0.7955], ["Ba", 0.695, 0.3042, 0.6983], ["O", 0.2488, 0.5922, 0.5502], ["Ba", 0.9897, 0.6387, 0.8595], ["O", 0.9408, 0.2574, 0.6656], ["O", 0.8274, 0.6062, 0.551], ["Mg", 0.1742, 0.5116, 0.9526], ["O", 0.6671, 0.7818, 0.9638], ["O", 0.3681, 0.8705, 0.7742], ["O", 0.4785, 0.5061, 0.5539], ["O", 0.1445, 0.8133, 0.9635], ["O", 0.0313, 0.8665, 0.6933], ["O", 0.4996, 0.0669, 0.9033], ["O", 0.5603, 0.8605, 0.6171], ["Ba", 0.175, 0.888, 0.7957], ["Mg", 0.681, 0.0975, 0.8908], ["Ba", 0.4874, 0.7402, 0.5743], ["Ba", 0.0626, 0.9217, 0.6427], ["O", 0.0935, 0.2874, 0.7269], ["O", 0.2681, 0.7766, 0.7019], ["O", 0.8174, 0.9243, 0.7364], ["O", 0.3486, 0.646, 0.9672], ["Ba", 0.1065, 0.452, 0.6933], ["Ba", 0.0997, 0.1566, 0.8121], ["Ba", 0.7687, 0.1416, 0.5801], ["O", 0.1638, 0.3437, 0.9659], ["O", 0.9833, 0.116, 0.8549], ["O", 0.0142, 0.0793, 0.5506], ["O", 0.6276, 0.4634, 0.6636], ["Ba", 0.8534, 0.8642, 0.9272], ["O", 0.2807, 0.9822, 0.8403], ["Ba", 0.9893, 0.633, 0.9302], ["O", 0.0446, 0.6466, 0.8139], ["Ba", 0.7393, 0.8917, 0.8574], ["Ba", 0.4193, 0.4337, 0.6919], ["Ba", 0.8301, 0.6969, 0.7197], ["O", 0.4995, 0.0835, 0.6668], ["O", 0.4884, 0.7702, 0.8344], ["O", 0.527, 0.0158, 0.9641], ["O", 0.094, 0.4864, 0.8555]]}, "definitions": "The barrier for holes is the channel's valence edge less the insulator's, and that for electrons is the insulator's conduction edge less the channel's. By our own rule, the glass's valence edge passes over one filled level for every 20 anions, which in oxides usually puts it 0.2 to 0.7 eV under the highest, and with nitrogen can put it further. Its conduction edge passes over up to as many empty levels that are spread over fewer than ten atoms.", "notes_on_the_results": {"known_limit": "Against 12 measured cases on GaN and SiC, ten of this method's conduction edges were within about 0.8 eV, as often high as low. MgO's was about 3 eV too low, and that of an oxide of Al and Ti 1.5 eV too high. So a change in the barrier for electrons between insulators was no better than predicting none. "}, "run_times": ["r²SCAN and HSE06 on the channel's crystal (4 atoms): 11 s on 16 vCPUs (Intel Xeon).", "melt, quench and vibrations of the glass with PET-MAD, 6 runs (92 atoms): 1,745 to 1,849 s each on 4 vCPUs (AMD EPYC).", "r²SCAN relaxation of the glass in the DFT code, 6 runs (92 atoms): 129 to 1,121 s each on 16 vCPUs (AMD EPYC, Intel Xeon).", "levels of the glass in the DFT code, once with HSE06 and twice with dielectric-dependent PBE0, 6 runs (92 atoms): 291 to 591 s each on 16 vCPUs (AMD EPYC, Intel Xeon).", "melt and quench of the insulator on the channel with PET-MAD, 10 runs (275 atoms): 968 to 1,641 s each on 16 vCPUs (AMD EPYC).", "r²SCAN relaxation of the stack in the DFT code, 10 runs (365 atoms): 749 to 1,557 s each on 16 vCPUs (AMD EPYC, Intel Xeon)."]}